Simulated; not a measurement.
{"formula": "CsRbSiSeS2", "space_group": "C2/m", "property": "refractive index and optical absorption", "method": {"name": "r²SCAN+rVV10 by independent particles, moved to HSE06's gap, without excitons, local fields, phonons or spin–orbit coupling", "program": "dft", "known_error": "In our tests on 54 crystals with direct gaps over 1.2 eV, it missed the refractive index measured below the gap by 3% on average, while Abbe numbers were about a quarter too high, and absorption near the edge was often only half the measured."}, "notes": ["The onsets share the error of HSE06's gap. In our tests on 150 semiconductors to which it gave 1 to 4 eV, HSE06 missed the measured gap by 0.3 eV on average, and was up to about 1 eV too narrow in ionic ones.", "Coordinates of k are in the reciprocal axes of the conventional cell.", "The remaining notes are on the crystal's structure and ground state.", "The gap in r²SCAN+rVV10 is typically 20 to 30% too narrow, by our tests."], "structure": {"cell": {"a": 13.646, "b": 7.028, "c": 9.939, "beta": 126.74}, "sites": [["Cs", "4i", 0.2111, 0, 0.8257], ["Rb", "4i", 0.425, 0, 0.6424], ["Si", "4i", 0.116, 0, 0.1774], ["Se", "4i", 0.1119, 0, 0.3971], ["S", "4g", 0, 0.23, 0], ["S", "4i", 0.2884, 0, 0.2322]], "relaxed_in": "r²SCAN+rVV10", "starting_structure": "a calculated one from the Open Quantum Materials Database"}, "values": {"refractive_index_at_long_wavelengths": 1.94, "electronic_permittivity": 3.77, "refractive_index_at_589_nm": 2.0, "refractive_index_at_589_nm_by_polarisation": {"along b": 1.91, "nearly perpendicular to the bc plane": 2.02, "at 3° from c": 2.07}, "birefringence_at_long_wavelengths": 0.127, "birefringence_at_589_nm": 0.153, "abbe_number": 22, "onset_of_direct_absorption_at_1_per_μm_eV": 4.06, "onset_above_band_gap_eV": 0.45, "onset_of_direct_absorption_at_10_per_μm_eV": 4.56, "direct_absorption_at_589_nm_per_μm": 0, "efficiency_of_an_ideal_solar_cell_0.5_μm_thick_by_direct_absorption_percent": 0.0}, "ground_state": {"method": "r²SCAN+rVV10", "program": "dft", "energy_above_hull_meV_per_atom": 0, "magnetic_order": "none"}, "notes_on_the_results": {"notes": ["Every transition is moved up by 0.66 eV, which makes the least direct gap 3.70 eV, as in HSE06. The band gap in HSE06 is 3.61 eV, and without phonons nothing is absorbed between the two.", "The transition across r²SCAN+rVV10's least direct gap, at the zone-boundary point k = (1, 0, −0.5), is forbidden or nearly so: its Kane energy 2|p|²/m is under 0.01 eV. The first transition at that point whose mean Kane energy is 1 eV or more lies 1.80 eV higher.", "Direct absorption that is under 1 per μm, but can still matter in a thick piece, begins at the least direct gap of 3.70 eV.", "Some polarisation reaches 1 per μm at 3.99 eV, and at 4.36 eV all of them do, a spread of 0.37 eV. The first polarisation lies nearly perpendicular to the ab plane and the last along b, 90° apart.", "Up to 11 eV, the mean ε₂, smoothed by 0.1 eV, has a peak of 7.4 at 8.4 eV."]}, "run_times": {"this_property": ["HSE06 single point with band energies (12 atoms, 30 k-points, bands at 5 k-points): 12 s on 16 vCPUs (AMD EPYC).", "r²SCAN+rVV10 single point with independent-particle optics (12 atoms, 48 k-points, 117 bands, k·p interpolation between the k-points): 96 s on 4 vCPUs (Intel Xeon).", "r²SCAN+rVV10 single point with independent-particle optics (12 atoms, 48 k-points, 1 k-point for the optics, 28 empty bands): 26 s on 4 vCPUs (AMD EPYC).", "Together these used 11 vCPU-minutes."]}}